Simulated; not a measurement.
{"formula": "BiSb2As", "space_group": "R3m", "property": "band gap", "method": {"name": "HSE06, without phonons or spin–orbit coupling, but for the values that name the coupling", "program": "dft", "known_error": "In our tests HSE06 closed several narrow gaps, of up to 0.3 eV, and an optical one of 0.75 eV. A zero can also be false where the real crystal has a lower symmetry."}, "structure": {"cell": {"a": 4.134, "c": 24.979}, "sites": [["Bi", "3a", 0, 0, 0], ["Sb", "3a", 0, 0, 0.2111], ["Sb", "3a", 0, 0, 0.4015], ["As", "3a", 0, 0, 0.8227]], "relaxed_in": "r²SCAN+rVV10", "starting_structure": "a calculated one from the Alexandria database"}, "values": {"band_gap_eV": 0.0, "band_gap_with_spin_orbit_eV": 0.0}, "ground_state": {"method": "r²SCAN+rVV10", "program": "dft", "energy_above_hull_meV_per_atom": 76, "band_gap_eV": 0.0, "band_gap_with_spin_orbit_eV": 0.0, "magnetic_order": "none"}, "notes_on_the_results": {"notes": ["The valence and conduction bands overlap, by at least 0.42 eV.", "When HSE06 is made self-consistent with spin–orbit coupling, any gap is still under 0.05 eV."]}, "run_times": {"this_property": ["HSE06 single point with band energies (4 atoms, 196 k-points, bands at 7 k-points): 36 s on 16 vCPUs (AMD EPYC).", "HSE06+SOC single point with band energies (4 atoms, 196 k-points, bands at 4 k-points): 4.2 min on 16 vCPUs (AMD EPYC).", "Together these used 76 vCPU-minutes."]}}